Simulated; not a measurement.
{"formula": "Ca3SbTe", "space_group": "Cmce", "property": "effective masses", "method": {"name": "r²SCAN+rVV10 without spin–orbit coupling or phonons, as the bare bands' conductivity masses, averaged over each edge's carriers at 300 K", "program": "The DFT code and BoltzTraP2 26.3.1"}, "notes": ["A carrier's mass is the harmonic mean over directions.", "The distance to the next band is the least at one k-point, among the states within 0.1 eV of the edge.", "Coordinates of k are in the reciprocal axes of the conventional cell.", "The remaining notes are on the crystal's structure and ground state.", "Without spin–orbit coupling, a narrow gap in r²SCAN+rVV10 of a compound of Sb, Te, Hg or Tl can be too wide as well as too narrow."], "caution": "Some of these results are doubtful; see the notes after them.", "values": {"electron_mass_mₑ": 0.67, "electron_masses_by_direction_mₑ": {"along c": 0.48, "along b": 0.7, "along a": 1.0}, "electron_density_of_states_mass_mₑ": 1.1, "effective_density_of_conduction_states_at_300_K_per_cm3": 2.9e+19, "conduction_bottom_at": "zone-boundary point k = (1, 0, 0.5)", "distance_to_the_next_conduction_band_eV": 0.0, "hole_mass_mₑ": 0.87, "hole_masses_by_direction_mₑ": {"along b": 0.66, "along a": 0.91, "along c": 1.2}, "hole_density_of_states_mass_mₑ": 0.83, "effective_density_of_valence_states_at_300_K_per_cm3": 1.9e+19, "valence_top_at": "Γ", "distance_to_the_next_valence_band_eV": 0.55}, "structure": {"cell": {"a": 13.09, "b": 11.334, "c": 8.534}, "sites": [["Ca", "8f", 0, 0.0774, 0.2184], ["Ca", "16g", 0.1533, 0.1491, 0.5855], ["Sb", "8e", 0.25, 0.1001, 0.25], ["Te", "8f", 0, 0.1813, 0.8831]], "relaxed_in": "r²SCAN+rVV10", "starting_structure": "a calculated one from the Alexandria database"}, "ground_state": {"method": "r²SCAN+rVV10", "program": "dft", "energy_above_hull_meV_per_atom": 89, "magnetic_order": "none"}, "notes_on_the_results": {"notes": ["Two bands meet at the conduction bottom, to within 5 meV.", "The gap of these bands, 0.32 eV, is well under HSE06's with spin–orbit coupling, 0.55, so their edges may be other states than the real ones, or have other shapes."], "on_the_method": {"known_error": "These bands' gap is far from HSE06's, which our tests don't cover, and a light band's mass can then be off by a factor of two or more."}}, "run_times": {"this_property": ["r²SCAN+rVV10 single point with band energies, 6 runs (20 atoms, 36 k-points): from 17 s (bands at 24 k-points) to 73 s (bands at 320 k-points) on 16 vCPUs (AMD EPYC), summing to 4.6 min.", "r²SCAN+rVV10 single point with band energies (20 atoms, 36 k-points, bands at 1 k-point): 28 s on 4 vCPUs (AMD EPYC).", "BoltzTraP2, band interpolation and Boltzmann transport (20 atoms, 5 bands, 473 irreducible k-points): 9 s on 4 vCPUs (AMD EPYC).", "Together these used 76 vCPU-minutes."]}}